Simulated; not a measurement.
{"formula": "Zr2Ni2Cu", "space_group": "Immm", "property": "relaxed structure and formation energy", "method": {"name": "r²SCAN", "program": "dft", "known_error": "On alloys and other crystals with few anions or none in our tests, it missed measured formation enthalpies by 0.05 eV per atom and volumes by 1.5% on average. Its competing phases and elements may have used one too. Put on one zero, their energies agreed within 0.13 meV per atom in nine of ten, but about one magnetic run in fifty ended in another state."}, "notes": ["A learned potential took the relaxation's first steps, and DFT finished it. No distortion of lower symmetry was looked for, except any that an order of spins or orbitals brings, so the crystal may be unstable against one.", "The hull is built from a list of measured and predicted phases of these elements, in the same method. Most of those were relaxed by a learned potential and then loosely by DFT, which in a few left the potential's cell as it was.", "In our tests the cohesive energies of 22 transition metals missed by 0.4 eV per atom on average, and a compound carries its elements' errors in proportion.", "The states at the Fermi level are averaged over about 0.1 eV.", "The formation energy is relative to ω-Zr (lower in r²SCAN than its usual form), ferromagnetic fcc Ni and fcc Cu.", "Our list of phases has no other structure of this formula, so none was compared."], "values": {"formation_energy_eV_per_atom": -0.351, "energy_above_hull_meV_per_atom": 40, "cohesive_energy_eV_per_atom": 5.27, "band_gap_eV": 0.0, "states_at_fermi_level_per_eV_per_atom": 0.75, "unenhanced_sommerfeld_coefficient_mJ_per_K2_per_mol_of_atoms": 1.76, "density_g_per_cm3": 7.82, "volume_Å3_per_atom": 15.44, "magnetic_order": "none", "dimensions_of_bonding": 3, "is_polar": false, "nearest_neighbours_Å": {"Ni–Ni": 2.37, "Ni–Cu": 2.43, "Zr–Ni": 2.62}, "neighbours": {"Zr": "6 Ni (2 at 2.62 and 4 at 2.79 Å), 4 Cu (2 at 2.97 and 2 at 3.01 Å) and 5 Zr (1 at 3.04 and 4 at 3.33 Å)", "Ni": "2 Ni at 2.37 and 2.73 Å, 2 Cu at 2.43 Å and 6 Zr (2 at 2.62 and 4 at 2.79 Å)", "Cu": "4 Ni at 2.43 Å and 8 Zr (4 at 2.97 and 4 at 3.01 Å) [distorted icosahedron]"}, "lowest_mixture_of_other_formulas": [{"formula": "ZrNiCu", "space_group": "Cmcm", "share_of_atoms": 0.6, "formation_energy_eV_per_atom": -0.348, "structure_is_by_analogy": true}, {"formula": "ZrNi", "space_group": "Cmcm", "share_of_atoms": 0.4, "formation_energy_eV_per_atom": -0.456, "structure_is_from": "the Materials Project"}], "energy_above_that_mixture_meV_per_atom": 40}, "structure": {"cell": {"a": 4.028, "b": 5.099, "c": 7.516}, "sites": [["Zr", "4i", 0, 0, 0.2975], ["Ni", "4g", 0, 0.268, 0], ["Cu", "2b", 0, 0.5, 0.5]], "relaxed_in": "r²SCAN", "before_relaxation": {"source": "a calculated one from the Alexandria database", "space_group": "Immm", "cell": {"a": 4.037, "b": 5.147, "c": 7.614}, "sites": [["Zr", "4i", 0, 0, 0.2976], ["Ni", "4g", 0, 0.2686, 0], ["Cu", "2b", 0, 0.5, 0.5]]}}, "notes_on_the_results": {"notes": ["The relaxed crystal is itself among the listed phases, one from Alexandria.", "No lower state came from starting with parallel or opposed spins."]}, "run_times": {"relaxation_and_ground_state": ["The learned potential PET-OMat, first guess at the structure, which DFT may not use (5 atoms): 10 s on 4 vCPUs (AMD EPYC).", "r²SCAN single point, 12 runs: from 4 s (5 atoms, 540 k-points, light settings) to 35 s (10 atoms, 270 k-points, spin-polarised, light settings) on 4 vCPUs, summing to 3.4 min.", "r²SCAN relaxation (5 atoms, 576 k-points, 6 steps): 10 s on 4 vCPUs (AMD EPYC 9R45).", "r²SCAN single point with band energies (5 atoms, 576 k-points, bands at 476 k-points): 11 s on 4 vCPUs (AMD EPYC 9R45).", "Together these used 16 vCPU-minutes."]}}